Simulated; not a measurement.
{"formula": "AuTaS2", "space_group": "P-6m2", "property": "Mössbauer parameters", "of": {"nucleus": "197Au"}, "method": {"name": "r²SCAN", "program": "dft", "known_error": "Those of linear gold(I) were 11 to 38% too small, and those of square-planar gold(III) up to 1.9 mm/s off, most of all where the measured one is near zero."}, "notes": ["Spin–orbit coupling is left out, which can move the gradients at and beside Au and Ta. In our tests it moved some heavy elements' by next to nothing, and Bi's in Bi₂Se₃ by over half."], "values": {"sites": {"Au": {"isomer_shift_mm_per_s": null, "quadrupole_splitting_mm_per_s": -4.17, "Vzz_1e21_V_per_m2": -39.3, "asymmetry": 0, "Vzz_axis": "along c (towards a neighbouring S)"}}}, "structure": {"cell": {"a": 3.328, "c": 7.744}, "sites": [["Au", "1a", 0, 0, 0], ["Ta", "1d", "1/3", "2/3", 0.5], ["S", "2g", 0, 0, 0.301]], "relaxed_in": "r²SCAN", "starting_structure": "a calculated one, made by putting other elements into a structure from the Materials Project or the Crystallography Open Database and relaxing it with the learned potential PET-OMat"}, "ground_state": {"method": "r²SCAN", "program": "dft", "energy_above_hull_meV_per_atom": 2, "magnetic_order": "none"}, "notes_on_the_results": {"notes": ["The parameters are for atoms at rest. Velocities are for the γ ray of 77.3 keV. The splitting has the sign of eQVzz, for the ground level's tabulated quadrupole moment Q of +547 mb (Stone, IAEA, INDC(NDS)-0833, 2021).", "At Au the isomer shift comes out as +1.25 mm/s.", "By Löwdin's projections in the DFT code, Au's d orbitals hold 9.69 electrons, and dxy + dx²−y² − (dxz + dyz)/2 − dz² is +0.23, with z along the axis of Vzz. These counts move charge from anions to cations, so they compare only between sites with like neighbours, and to about 0.03 electron. A positive imbalance makes Vzz more positive, but uneven p orbitals, which aren't counted, often outweigh it.", "The isomer shift is against a source in Pt, from the density at the nucleus by a straight line that is fitted to the measured shifts of 12 sites. It misses those by nearly a fifth of their range, so the shift isn't given as a value."]}, "run_times": {"this_property": ["r²SCAN single point with electric field gradients (4 atoms, 17,340 k-points): 1.9 min on 4 vCPUs (Intel Xeon).", "r²SCAN single point with electric field gradients on a coarser k-mesh as a check (4 atoms, 6,875 k-points): 26 s on 4 vCPUs (Intel Xeon).", "r²SCAN single point (4 atoms, 3,600 k-points): 18 s on 4 vCPUs (AMD EPYC).", "Together these used 11 vCPU-minutes."]}}